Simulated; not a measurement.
{"formula": "Cs4PbU3O12", "space_group": "Im-3m", "property": "effective masses", "method": {"name": "r²SCAN without spin–orbit coupling or phonons, as the bare bands' conductivity masses, averaged over each edge's carriers at 300 K", "program": "The DFT code and BoltzTraP2 26.3.1"}, "notes": ["The distance to the next band is the least at one k-point, among the states within 0.1 eV of the edge.", "A density-of-states mass gives the effective density of states at 300 K, and can lie under the conductivity mass where a band isn't parabolic.", "Values are capped at 50 mₑ. A heavier mass is only rough, and the interpolation's noise can make it far too light.", "In reality an actinide's 5f bands are much changed by spin–orbit coupling and by correlation, which are left out, so the figures for any edge that is made of them are only a rough guide.", "The remaining notes are on the crystal's structure and ground state.", "Where empty 5f levels set the gap, that in r²SCAN can be far narrower than a hybrid functional's, and we haven't tested it against measurement.", "With spin–orbit coupling a gap in r²SCAN is usually too narrow, so it needn't be nearer the real one than the gap without."], "caution": "Some of these results are doubtful; see the notes after them.", "values": {"electron_mass_mₑ": "over 50", "electron_density_of_states_mass_mₑ": 29, "effective_density_of_conduction_states_at_300_K_per_cm3": 4e+21, "conduction_bottom_at": "H", "distance_to_the_next_conduction_band_eV": 0.0, "hole_mass_mₑ": 4.7, "hole_density_of_states_mass_mₑ": 13, "effective_density_of_valence_states_at_300_K_per_cm3": 1.1e+21, "valence_top_at": "P", "distance_to_the_next_valence_band_eV": 0.0}, "structure": {"cell": {"a": 8.914}, "sites": [["Cs", "8c", 0.25, 0.25, 0.25], ["Pb", "2a", 0, 0, 0], ["U", "6b", 0, 0.5, 0.5], ["O", "12d", 0.25, 0, 0.5], ["O", "12e", 0.284, 0, 0]], "relaxed_in": "r²SCAN", "starting_structure": "a calculated one from the Alexandria database"}, "ground_state": {"method": "r²SCAN", "program": "dft", "energy_above_hull_meV_per_atom": 15, "magnetic_order": "none"}, "notes_on_the_results": {"notes": ["Electrons, whose edge lies at H: 56 mₑ in all directions. Their density-of-states mass, with all bands and valleys, is 29.4 mₑ. Three bands meet at the edge, to within 5 meV.", "HSE06 puts the conduction bottom at Γ, so the electrons' masses may differ from these.", "HSE06 puts the valence top at N, so the holes' masses may differ from these.", "With spin–orbit coupling the valence top is at Γ, so the holes' masses may differ from these."], "on_the_method": {"known_error": "We have no test on bands as narrow as its electrons' and holes', whose masses depend strongly on the functional, and whose real carriers often hop as small polarons."}}, "run_times": {"this_property": ["r²SCAN single point with band energies (20 atoms, 3×3×3 k-mesh, bands at 16 k-points): 27 s on 4 vCPUs (Intel Xeon).", "r²SCAN single point with band energies, 4 runs (20 atoms, 3×3×3 k-mesh): from 12 s (bands at 96 k-points) to 34 s (bands at 320 k-points) on 16 vCPUs (Intel Xeon), summing to 96 s.", "BoltzTraP2, band interpolation and Boltzmann transport (20 atoms, 12 bands, 250 irreducible k-points): 6 s on 4 vCPUs (AMD EPYC).", "Together these used 28 vCPU-minutes."]}}